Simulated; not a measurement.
{"formula": "TiCu5Au6", "space_group": "Immm", "property": "orbital make-up of the electronic states", "method": {"name": "r²SCAN, with Löwdin's projections of the states", "program": "our DFT code", "known_error": "In our tests on 61 crystals, our DFT code and VASP agreed within 0.05 eV on a centre and 1 point on a share nine times in ten, but another choice of orbitals often changes a share by 10 to 60% of itself, and typically moves a centre by 0.1 eV, or by 0.3 for an early metal's d and 0.7 for a metal's p."}, "notes": ["Our DFT code projects the states on free atoms' orbitals, made orthogonal by Löwdin's method, and our own script averages over energy, so counts and shares are approximate.", "A shell's centre is the mean energy of the middle 80% of its filled states, over all its element's atoms, and its marks are the means around their 10% and 90% points. Its count includes its share of the bonds, so a formally empty shell has one too.", "Energies are from the Fermi level, and states are counted down to −12 eV, or −17 for Ti 3d. A shell may have gaps between its marks, so its centre is a mean and needn't be a level. Weight in a distant band can pull a mark far out, and the centre too.", "Densities of states are of both spins, and are converged to about 5%, except beside narrow peaks and in dips. Those at the Fermi level are averaged over about 0.1 eV, so beside a steep edge they take in its tail.", "These states are calculated without spin–orbit coupling, which would split Au 5d."], "caution": "Some of these results are doubtful; see the notes after them.", "structure": {"cell": {"a": 4.339, "b": 6.384, "c": 12.9}, "sites": [["Ti", "2a", 0, 0, 0], ["Cu", "2d", 0.5, 0, 0.5], ["Cu", "4i", 0, 0, 0.3317], ["Cu", "4j", 0.5, 0, 0.1591], ["Au", "4h", 0, 0.239, 0.5], ["Au", "8l", 0, 0.253, 0.1694]], "relaxed_in": "r²SCAN", "starting_structure": "a calculated one from the Alexandria database"}, "values": {"filled_shells": {"Ti 3d": {"electrons_per_atom": 2.9, "centre_eV": -2.52, "lower_mark_eV": -6.2, "upper_mark_eV": -0.2}, "Cu 3d": {"electrons_per_atom": 9.8, "centre_eV": -2.63, "lower_mark_eV": -4.7, "upper_mark_eV": -1.9}, "Au 5d": {"electrons_per_atom": 9.7, "centre_eV": -5.01, "lower_mark_eV": -6.5, "upper_mark_eV": -2.6}}, "states_at_the_fermi_level_per_eV_per_atom": 0.4, "mean_states_per_eV_per_atom_in_ranges_from_the_fermi_level": {"−1.5 to 0 eV": 0.38, "−0.3 to 0 eV": 0.36, "0 to 0.3 eV": 0.46, "0 to 1.5 eV": 0.53}, "shares_at_the_fermi_level_percent": {"Ti 3d": 36, "Au 5d": 12, "Cu 3d": 10, "the rest": 42}, "states_at_the_fermi_level_per_eV_per_atom_of_its_element": {"Ti 3d": 1.73, "Cu 3d": 0.098, "Au 5d": 0.092}}, "ground_state": {"method": "r²SCAN", "program": "our DFT code", "energy_above_hull_meV_per_atom": 45, "magnetic_order": "none"}, "notes_on_the_results": {"notes": ["Within 1.5 eV of the Fermi level the density of states, per eV and atom and averaged over about 0.1 eV, is highest (0.70) at +0.75 eV. Within 1.5 eV of the Fermi level it is lowest (0.32) at −0.60 eV.", "The rest of the states lies in shells that aren't named, such as most elements' outer s, or in no orbital, as between the atoms. At the Fermi level it is so large that the named shells are a poor description. Most metals' empty p shells aren't projected on, so their neighbours' counts and shares take in part of that weight."]}, "run_times": {"this_property": ["Our DFT code, r²SCAN single point with density of states (12 atoms, 9×9×9 k-mesh, 16×16×16 k-mesh for the density of states): 2.7 min on 16 vCPUs (Intel Xeon)."]}}